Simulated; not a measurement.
{"formula": "Pr3PtI3", "space_group": "I4_132", "property": "orbital make-up of the electronic states", "method": {"name": "r²SCAN+rVV10, with Löwdin's projections of the states", "program": "our DFT code", "known_error": "In our tests on 61 crystals, our DFT code and VASP agreed within 0.05 eV on a centre and 1 point on a share nine times in ten, but another choice of orbitals often changes a share by 10 to 60% of itself, and typically moves a centre by 0.1 eV, or by 0.3 for an early metal's d and 0.7 for a metal's p."}, "notes": ["Our DFT code projects the states on free atoms' orbitals, made orthogonal by Löwdin's method, and our own script averages over energy, so counts and shares are approximate.", "A shell's centre is the mean energy of the middle 80% of its filled states, over all its element's atoms, and its marks are the means around their 10% and 90% points. Its count includes its share of the bonds, so a formally empty shell has one too.", "Energies are from the Fermi level, and states are counted down to −12 eV, or −17 for Pr 5d and I 5p. A shell may have gaps between its marks, so its centre is a mean and needn't be a level. Weight in a distant band can pull a mark far out, and the centre too.", "Densities of states are of both spins, and are converged to about 5%, except beside narrow peaks and in dips. Those at the Fermi level are averaged over about 0.1 eV, so beside a steep edge they take in its tail.", "The rest of the states lies in shells that aren't named, such as most elements' outer s, or in no orbital, as between the atoms. Most metals' empty p shells aren't projected on, so their neighbours' counts and shares take in part of that weight.", "The d shell of Pr is wide enough to take in part of the neighbours' states, so its weight in the filled states and at the Fermi level can be too high.", "These states are calculated without spin–orbit coupling, which would split I 5p and Pt 5d.", "The remaining notes are on the crystal's structure and ground state.", "Pr is calculated as trivalent, with its 4f electrons held in the core, so their moment and levels are left out. Its PAW file is pslibrary's, regenerated with an added f projector that was set by agreement with VASP.", "The ground state's values with spin–orbit coupling are our DFT code's without it, plus the changes that VASP finds in r²SCAN, since our DFT code can't add it with our PAW files that hold 4f electrons in the core."], "structure": {"cell": {"a": 12.504}, "sites": [["Pr", "24g", 0.125, 0.1063, 0.3563], ["Pt", "8a", 0.125, 0.125, 0.125], ["I", "24h", 0.125, 0.3859, 0.8641]], "relaxed_in": "r²SCAN+rVV10", "starting_structure": "a calculated one from the Materials Project"}, "values": {"filled_shells": {"Pr 5d": {"electrons_per_atom": 2.2, "centre_eV": -2.6, "lower_mark_eV": -6.3, "upper_mark_eV": -0.2}, "Pt 5d": {"electrons_per_atom": 8.8, "centre_eV": -3.74, "lower_mark_eV": -4.2, "upper_mark_eV": -3.4}, "I 5p": {"electrons_per_atom": 5.3, "centre_eV": -4.52, "lower_mark_eV": -5.5, "upper_mark_eV": -3.6}}, "states_at_the_fermi_level_per_eV_per_atom": 0.56, "mean_states_per_eV_per_atom_in_ranges_from_the_fermi_level": {"−1.5 to 0 eV": 0.38, "−0.3 to 0 eV": 0.58, "0 to 0.3 eV": 0.71, "0 to 1.5 eV": 0.46}, "shares_at_the_fermi_level_percent": {"Pr 5d": 78, "I 5p": 3, "Pt 5d": 2, "the rest": 17}, "states_at_the_fermi_level_per_eV_per_atom_of_its_element": {"Pr 5d": 1.01, "Pt 5d": 0.097, "I 5p": 0.04}}, "ground_state": {"method": "r²SCAN+rVV10", "program": "our DFT code", "energy_above_hull_meV_per_atom": 0, "magnetic_order_without_4f_moments": "none"}, "notes_on_the_results": {"notes": ["Within 1.5 eV of the Fermi level the density of states, per eV and atom and averaged over about 0.1 eV, is highest (0.92) at −0.70 eV. It stays above half of that from −0.83 to +0.38 eV. Unaveraged, it is under 0.002, as in a gap or a very light band, from about −3.29 to −0.89 eV.", "The remaining notes are on the crystal's structure and ground state.", "The crystal's relaxation began in space group I4_122 with 28 atoms in the primitive cell, and ended within 0.03 Å of the higher symmetry of space group I4_132."]}, "run_times": {"this_property": ["Our DFT code, r²SCAN+rVV10 single point with density of states (28 atoms, 4×4×4 k-mesh, 8×8×8 k-mesh for the density of states): 6.3 min on 16 vCPUs (AMD EPYC)."]}}